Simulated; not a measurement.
{"material": "amorphous Zr₅₀Hf₃₀La₂₀ oxynitride with 15% N", "nominal_atomic_percent": {"Hf": 10.84, "La": 7.23, "N": 9.58, "O": 54.29, "Zr": 18.07}, "how_its_cells_were_made": "The learned potential PET-MAD-S 1.6 cooled 6 melts of about 100 atoms (starting temperature 4200 to 4500 K) at 93 to 98 K/ps, with its pressure corrected to DFT's, to 45% of their starting temperature, and then to 300 K in a few ps. VASP, in r²SCAN+rVV10 without spin, then relaxed each glass's atoms and volume at 0 K. Springs kept the hot anions from pairing. So fast a quench leaves more disorder than a real glass has, and the composition may really crystallise or unmix.", "cell": "Number 3 of 6. One cell's values scatter about the glass's.", "atoms_in_the_cell": {"Hf": 10, "La": 7, "N": 9, "O": 53, "Zr": 18}, "structure": {"method": "A learned potential's quench, last relaxed in r²SCAN+rVV10 by our DFT code.", "cubic_cell_side_angstrom": 11.097, "positions_angstrom": {"Hf": [[5.39, 5.97, 10.46], [4.42, 4.34, 2.68], [9.34, 6.13, 5.22], [8.87, 9.33, 2.92], [10.06, 0.09, 9.02], [10.83, 3.72, 9.58], [4.7, 2.73, 10.87], [7.45, 2.77, 5.77], [6.25, 8.19, 6.83], [5.35, 9.54, 3.96]], "La": [[3.05, 8.37, 8.93], [3.98, 4.11, 7.15], [6.77, 9.37, 0.52], [2.15, 1.27, 8.82], [5.84, 0.18, 8.67], [0.88, 1.82, 1.13], [1.95, 5.81, 0.56]], "N": [[2.84, 5.75, 2.95], [10.14, 10.16, 7.19], [3.35, 3.23, 4.07], [9.29, 1.67, 5.73], [10.82, 10.31, 2.43], [8.77, 6.63, 9.17], [6.83, 8.56, 2.74], [0.38, 0.24, 10.47], [7.95, 6.9, 6.59]], "O": [[4.94, 9.25, 7.92], [6.79, 2.14, 4.05], [4.63, 10.03, 10.59], [2.55, 5.49, 5.65], [2.7, 5.76, 8.4], [9.21, 10.37, 4.58], [1.5, 3.19, 10.32], [10.04, 2.01, 2.72], [5.83, 6.42, 8.5], [6.26, 4.04, 10.14], [0.52, 7.68, 0.26], [7.95, 10.96, 1.92], [8.84, 4.31, 6.35], [1.96, 10.28, 7.81], [9.74, 9.29, 9.81], [2.03, 9.66, 1.07], [10.99, 5.37, 10.59], [2.77, 2.16, 6.7], [0.02, 5.01, 5.27], [7.72, 3.01, 1.41], [8.73, 3.75, 8.96], [4.95, 2.52, 1.84], [6.26, 4.04, 6.82], [0.21, 4.55, 7.8], [6.88, 1.17, 6.84], [9.03, 7.41, 3.68], [6.76, 9.67, 5.47], [4.41, 2.22, 8.92], [0.58, 7.86, 8.31], [10.93, 1.96, 8.18], [4.97, 7.81, 5.22], [6.62, 6.93, 0.52], [8.86, 5.66, 1.2], [7.62, 9.44, 7.87], [8.27, 0.88, 9.43], [9.13, 8.51, 1.06], [2.47, 7.9, 6.53], [4.33, 0.03, 4.83], [3.17, 1.35, 0.08], [3.79, 7.07, 10.72], [0.72, 2.44, 4.84], [3.57, 8.86, 3.2], [9.87, 2.85, 0.09], [6.23, 1.38, 10.96], [1.28, 8.24, 4.38], [2.42, 0.61, 2.76], [1.16, 10.88, 4.97], [5.93, 5.45, 3.21], [10.58, 7.45, 6.22], [0.49, 4.19, 2.23], [8.61, 4.84, 3.69], [5.35, 10.8, 2.21], [4.15, 4.6, 0.53]], "Zr": [[7.64, 5.34, 7.98], [9.71, 6.89, 10.92], [10.51, 0.85, 4.21], [0.88, 9.31, 6.44], [9.48, 3.91, 2.14], [1.6, 9.8, 3.15], [6.68, 1.45, 2.22], [9.42, 8.14, 7.92], [11.05, 9.62, 0.44], [1.2, 6.22, 7.15], [1.62, 4.4, 4.02], [8.31, 10.81, 6.3], [7.93, 2.66, 10.45], [2.88, 1.35, 4.83], [7.42, 6.53, 2.51], [3.67, 10.81, 1.07], [3.08, 7.26, 4.54], [10.62, 3.15, 6.4]]}}, "density": {"method": "The volume that VASP's r²SCAN+rVV10 gave after the learned potential's quench.", "known_error": "It was 4% from the measured density (root mean square) in 45 oxide glasses and dense films.", "g_per_cm3": 6.53}, "thermal_conductivity": {"method": "Calculated by the harmonic theory of Allen and Feldman, in r²SCAN+rVV10 without spin, by our plane-wave PAW DFT code. That relaxed the cell's atoms again at its volume, to 0.003 eV/Å, and found its force constants by perturbation theory, at 500 eV and Γ. They were interpolated to 4×4×4 wavevectors, with the long-ranged forces of the Born charges. A mode's diffusivity sums its couplings to the others by the heat flux, and we gave that sum's delta function a Gaussian's standard deviation of 1.1 meV, which is four spacings of the lower half of the modes. The modes have Bose–Einstein statistics, and the structure is frozen at every temperature. Anharmonicity, the long free paths of sound waves, any electrons' heat and a film's interfaces are left out.", "known_error": "It usually reads low, and it failed its check on films. For about 55 bulk oxide glasses at room temperature, it gave a median 0.8 of the measured value, and 0.65 to 1.1 for eight in ten. About a quarter of those were measured as diffusivities, which we multiplied by our own heat capacities. For 19 oxide and nitride films the median was 0.8 too, but that range was 0.5 to 1.6, and it predicted the changes between one laboratory's films no better than assuming none. In–Zn and In–Ga–Zn oxides read 0.45 to 0.75, and no oxide of Hf or Zr could be checked. Other temperatures are nearly unchecked, and the cold values can be much lower still, as Si₃N₄'s was at 100 K.", "at_300_k_w_per_m_k": 0.809, "along_x_y_and_z_at_300_k_w_per_m_k": [0.798, 0.869, 0.759], "by_temperature_w_per_m_k": {"100 K": 0.411, "150 K": 0.564, "200 K": 0.676, "250 K": 0.754, "300 K": 0.809, "400 K": 0.877, "500 K": 0.914, "600 K": 0.936}}, "dielectric_response": {"method": "Perturbation theory in r²SCAN+rVV10 by our DFT code, on a shifted 2×2×2 mesh, with the ions' part from the harmonic modes at Γ. One soft mode can dominate that part in a cell.", "known_error": "These weren't themselves checked against measurements. In 356 oxide cells both constants were a median 2% above those of a method in VASP, whose static constant erred by about 25% against measured oxides. That one was 1.6 to 1.8 times too high for five of nine films with much La or Zr, and only 0.4 to 0.6 of the four highest measured constants, those of Nb₂O₅, SrTa₂O₆, LaLuO₃ and a bismuth borate.", "electronic_dielectric_constant": 4.73, "static_dielectric_constant": 19.6, "mean_born_charges_e": {"Hf": 4.89, "La": 4.27, "N": -3.23, "O": -2.61, "Zr": 4.91}}, "run_times": ["r²SCAN+rVV10 relaxation, perturbation theory with a field and Allen–Feldman sums in our DFT code (97 atoms): 680 s on 16 vCPUs (AMD EPYC)."]}